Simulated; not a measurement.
{"formula": "Cu2Ga2SeS3", "space_group": "C2", "property": "point defect", "of": {"defect": "Se vacancy"}, "method": {"name": "r²SCAN supercell at one k-point, searched from several starting structures in PBEsol, corrected for its size, and set against HSE06's band edges", "program": "VASP 6.6.1, with our DFT code for the band edges and the permittivity, and pydefect 0.10.1 for the correction", "known_error": "Seven anion vacancies' levels were 0.6 eV from measured ones on average; formation energies were 0.5 eV off for Schottky and Frenkel pairs, nearly all in halides, and a like calculation of neutral oxygen vacancies was 0.8 eV off."}, "notes": ["Charges from +2 to −2 were calculated, in a supercell of 48 atoms whose images lie 10.0 Å apart. There, at one mean-value k-point, away from Γ, VASP relaxed 13 defect structures with PBEsol, and then, with r²SCAN, the best at each charge that the defect held. A relaxation stops, often at its first step in the second functional, once it is predicted to gain under 4 meV more in the first or 8 meV in the second, and that gain is counted. One that runs out of steps may have up to 50 meV left. The size correction (after Kumagai and Oba) uses a static permittivity of 9.9 to 10.7 by axis.", "The remaining notes are on the crystal's structure and ground state.", "r²SCAN puts Cu's and Ag's filled d levels too high, so such a compound's gap is typically 0.6 to 1.1 eV too narrow, and can close."], "caution": "Some of these results are doubtful; see the notes after them.", "structure": {"cell": {"a": 11.926, "b": 5.38, "c": 5.397, "beta": 116.67}, "sites": [["Cu", "4c", 0.1324, 0, 0.8679], ["Ga", "4c", 0.1267, 0.4804, 0.3825], ["Se", "2a", 0, 0.7444, 0], ["S", "2b", 0, 0.2353, 0.5], ["S", "4c", 0.2498, 0.2355, 0.2522]], "relaxed_in": "r²SCAN", "starting_structure": "a calculated one from the Open Quantum Materials Database"}, "values": {"host_band_gap_eV": 1.93, "stable_charges": [2, 0, -1, -2], "transition_levels": [{"charges": "+2/0", "above_valence_band_eV": 0.21, "below_conduction_band_eV": 1.72}, {"charges": "0/-1", "above_valence_band_eV": 1.52, "below_conduction_band_eV": 0.41}, {"charges": "-1/-2", "above_valence_band_eV": 1.7, "below_conduction_band_eV": 0.23}], "formation_energy_with_fermi_level_at_valence_band_top_eV": {"+2": 1.36, "+1": 2.52, "0": 1.78, "-1": 3.31, "-2": 5.01}, "formation_energy_with_fermi_level_in_mid_gap_eV": 1.78, "growth_for_these_energies": {"favours_the_defect": "most", "chemical_potentials_from_elements_at_0_K_eV": {"Se": -0.91}, "in_equilibrium_with": ["elemental Cu", "solid CuGaSe₂ from the Materials Project", "solid GaSe from the Materials Project"]}, "opposite_growth": {"chemical_potentials_from_elements_at_0_K_eV": {"Se": 0.0}, "in_equilibrium_with": ["elemental Se"], "adds_to_formation_energy_eV": 0.91}, "unpaired_electrons": {"+2": 0, "0": 0, "-1": 1, "-2": 0}, "capture_of_a_carrier": {"charge_before": -1, "captures": "hole", "zero_phonon_line_eV": 1.52, "relaxation_energy_eV": 0.47, "mean_phonon_energy_meV": 12, "huang_rhys_factor": null, "classical_barrier_to_nonradiative_capture_eV": 0.59, "emission_peak_if_radiative_eV": 1.05, "emission_width_at_300_K_eV": 0.37}}, "ground_state": {"method": "r²SCAN", "program": "our DFT code", "energy_above_hull_meV_per_atom": 5, "magnetic_order": "none"}, "notes_on_the_results": {"notes": ["Aligned by the mean electrostatic potential, HSE06's valence-band top lies 0.67 eV below r²SCAN's, and its conduction-band bottom 0.19 eV above r²SCAN's, whose gap is 1.07 eV with the supercell's settings. Unless it is said below, a deep level stays put while those edges move, so its depth changes by that edge's shift.", "The level (+2/0) takes more than one electron at once (negative U), and there the charge +1 lies 0.95 eV higher.", "At a charge of +2, its 2 nearest Ga (at first 2.40 Å away) move about 0.7 Å outwards, and its 2 nearest Cu (at first 2.43 Å away) move about 0.45 Å outwards. At a charge of 0, its 2 nearest Ga (at first 2.40 Å away) move about 0.45 Å inwards, and its 2 nearest Cu (at first 2.43 Å away) move about 0.35 Å outwards. At a charge of −1, with one unpaired electron and 52% of the atoms' spin on two Ga and two Cu, one Cu atom nearby moves 1.0 Å towards the site, and then has 3 S at 2.52 to 2.71 Å, 1 Cu at 2.57 Å and 2 Ga at 2.62 to 2.74 Å, while one other Cu atom moves 0.9 Å towards the site. At a charge of −2, one Cu atom nearby moves 1.0 Å towards the site, and then has 2 Ga at 2.49 to 2.78 Å, 3 S at 2.53 to 2.67 Å and 1 Cu at 2.66 Å, while one other Cu atom moves 0.8 Å towards the site.", "These energies put the crystal 5 meV per atom above its competing phases of other formulas, which is within the functional's error, so it is taken as level with them, which narrows the chemical potentials' range or fixes them.", "At a charge of −1 the defect can capture a hole from the valence-band top, which frees 1.52 eV. The atoms then move, by 16.8 amu^½ Å in mass-weighted distance, and give 0.47 eV to phonons, so the emission peaks at 1.05 eV. Of that relaxation, 0.05 eV is the correction for the cell's size, mostly for the ions' polarisation beyond it. The motion and its forces are only those within the cell. By the forces that set off that motion, the phonons' mean energy is 12 meV, and so the Huang–Rhys factor is 38. That makes the band 0.18 eV wide at half its height in the cold, and 0.37 eV at 300 K. The two states' parabolas cross 0.59 eV up, which is the classical barrier to capture without light. Any error in HSE06's gap passes into these energies. Stiff modes rule the phonons' mean energy, and far softer ones the atoms' motion, so that Huang–Rhys factor can't be trusted. In our tests in GaN, this method's emission peaks were 0.15 to 0.9 eV too low.", "That near the valence-band top, and at so high a charge, (+2/0) may not lie in the gap at all, given the error of the correction for the cell's size. That near the conduction-band bottom, and at so high a charge, (−1/−2) may not lie in the gap at all, given the error of the correction for the cell's size.", "The level (+2/0) lies inside r²SCAN's own valence band, and would leave the gap if it moved with that edge to HSE06's. The charge −1 is stable by only 0.09 eV, which is within this method's error, so it may not be stable at all. Only the nearest neighbours are listed, so longer bonds may be left out."]}, "run_times": {"this_property": ["Our DFT code, r²SCAN single point (8 atoms, 60 k-points): 6 s on 4 vCPUs (AMD EPYC).", "Our DFT code, HSE06 single point (8 atoms, 5×5×5 k-mesh): 72 s on 16 vCPUs (AMD EPYC).", "Our DFT code, r²SCAN single point with band energies (8 atoms, 128 k-points, bands at 4 k-points): 9 s on 4 vCPUs (AMD EPYC).", "Our DFT code, r²SCAN DFPT Γ-point phonons, permittivity and Born charges with their ground state (8 atoms, 128 k-points, 432-point k-mesh for the density and further k-points of its own for the field's response): 2.0 min on 16 vCPUs (AMD EPYC).", "pydefect, finite-size charge corrections, 17 runs: 2 to 3 s each on 4 vCPUs, summing to 46 s.", "Its runs, timed or not, include those on the perfect crystal, and any on an element, but not those behind its hull of competing phases."]}}